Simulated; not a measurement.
{"formula": "SiC", "space_group": "P6_3mc", "property": "point defect", "of": {"defect": "interstitial Ti"}, "method": {"name": "HSE06 supercell at one k-point, with the atoms relaxed from where r²SCAN left them after a search in PBEsol, and corrected for its size, with r²SCAN's changes of energy in a larger supercell of 184 atoms", "program": "VASP 6.6.1, with our DFT code for the band gap and the permittivities, and pydefect 0.10.1 for the correction", "known_error": "Twelve levels of V to Ni in five semiconductors, none an oxide or halide, lay 0.2 eV too near the valence band on average and up to 0.75; those tests had no larger supercell and no relaxation in the hybrid. This method failed a later check on impurities of many sorts, though it would have passed without the cases in Ge. It missed 11 of 52 measured levels, and we allowed at most a fifth. With each missed one put at a band edge, it was off by 17% of the gap on average, and a guess of mid-gap by 24%. That leaves out 54 more, which it hadn't settled or hadn't been run for. Of the 33 in hosts other than Ge it missed 2, and was off by 9%, against that guess's 24%."}, "notes": ["Charges from +4 to −2 were calculated, in a supercell of 96 atoms whose images lie 10.1 Å apart. There, at one mean-value k-point, away from Γ, VASP relaxed 33 defect structures with PBEsol, and then, with r²SCAN, the best at each charge that the defect held. A relaxation stops, often at its first step in the second functional, once it is predicted to gain under 4 meV more in the first or 8 meV in the second, and that gain is counted. One that runs out of steps may have up to 50 meV left. The size correction (after Kumagai and Oba) uses a static permittivity of 9.8 to 10.4 by axis.", "Each charge's spin was chosen at a k-point that splits degenerate levels, and in PBEsol unless another came close there, so a higher one may be the true one. Only its likeliest places were calculated, so a lower one may have been missed. Only the nearest neighbours are listed, so longer bonds may be left out.", "The remaining notes are on the crystal's structure and ground state.", "A crystal with this formula and space group has been made, but this one began from another, predicted structure, and needn't have the same arrangement of atoms.", "The gap in r²SCAN is typically 20 to 30% too narrow, by our tests."], "caution": "Some of these results are doubtful; see the notes after them.", "structure": {"cell": {"a": 3.078, "c": 10.076}, "sites": [["Si", "2a", 0, 0, 0], ["Si", "2b", "1/3", "2/3", 0.2501], ["C", "2a", 0, 0, 0.1874], ["C", "2b", "1/3", "2/3", 0.4381]], "relaxed_in": "r²SCAN", "starting_structure": "a calculated one from the Alexandria database"}, "values": {"host_band_gap_eV": 3.14, "stable_charges": [4, 3, 2, 1, 0], "transition_levels": [{"charges": "+4/+3", "above_valence_band_eV": 0.22, "below_conduction_band_eV": 2.92}, {"charges": "+3/+2", "above_valence_band_eV": 0.73, "below_conduction_band_eV": 2.41}, {"charges": "+2/+1", "above_valence_band_eV": 1.89, "below_conduction_band_eV": 1.25}, {"charges": "+1/0", "above_valence_band_eV": 2.83, "below_conduction_band_eV": 0.31}], "capture_of_a_carrier": {"charge_before": 1, "captures": "hole", "zero_phonon_line_eV": 1.89, "relaxation_energy_eV": 0.33, "mean_phonon_energy_meV": 92, "huang_rhys_factor": 3.6, "classical_barrier_to_nonradiative_capture_eV": 1.84, "emission_peak_if_radiative_eV": 1.56, "emission_width_at_300_K_eV": 0.42}}, "ground_state": {"method": "r²SCAN", "program": "our DFT code", "energy_above_hull_meV_per_atom": 0, "magnetic_order": "none"}, "notes_on_the_results": {"notes": ["VASP then relaxed the perfect cell and seven of the defect's structures in HSE06, on the same lattice. The perfect cell's atoms hardly moved. The valence-band top is the perfect cell's highest level, moved by r²SCAN's step from its k-point to the true top, and the gap of 3.1 eV is HSE06's by our DFT code.", "With r²SCAN, VASP also relaxed the states that are stable or nearly so in a larger supercell, of 184 atoms whose images lie 13.0 Å apart, and corrected them likewise. That changed their energies by −0.14 eV at +4, −0.04 eV at +3, −0.04 eV at +2, −0.02 eV at +1, +0.10 eV at 0 and −0.04 eV at −1. HSE06 wasn't run in that cell, and its energies at those charges are given the same changes. A still larger cell might move a level by up to as much again, either way.", "As the Fermi level rises through the gap, the defect's charge goes from +4 to +3, then +2, then +1, then 0. (+4/+3) lies 0.22 eV above the valence-band top and 2.92 eV below the conduction-band bottom. (+3/+2) lies 0.73 eV above the valence-band top and 2.41 eV below the conduction-band bottom. (+2/+1) lies 1.89 eV above the valence-band top and 1.25 eV below the conduction-band bottom. (+1/0) lies 2.83 eV above the valence-band top and 0.31 eV below the conduction-band bottom. No negative state was found to be stable in the gap (though the crossing (0/−1) lies only 0.03 eV inside the conduction band).", "Counting from the valence-band top, the study from r²SCAN's energies, in the same gap, has (+4/+3) at 0.45 eV; (+3/+2) at 0.86 eV; (+2/+1) at 1.96 eV; (+1/0) at 2.82 eV.", "At a charge of +4, it has 3 C at 1.96 Å and 3 Si at 2.33 Å. At a charge of +3, with one unpaired electron and 84% of the atoms' spin on one Ti, it has 5 C at 1.97 to 2.35 Å and 3 Si at 2.24 to 2.30 Å. At a charge of +2, with two unpaired electrons and 81% of the atoms' spin on one Ti, it has 6 C at 2.09 to 2.34 Å and 6 Si at 2.22 to 2.53 Å. At a charge of +1, with three unpaired electrons and 82% of the atoms' spin on one Ti, it has 6 C at 2.12 to 2.34 Å and 6 Si at 2.22 to 2.47 Å. At a charge of 0, with two unpaired electrons and 81% of the atoms' spin on one Ti, it has 6 C at 2.13 to 2.36 Å and 6 Si at 2.21 to 2.46 Å.", "The defect's own relaxation in HSE06 gained 0.01 eV at +4, 0.02 eV at +3, 0.02 eV at +2, 0.02 eV at +1, 0.02 eV at 0, 0.02 eV at −1 and 0.02 eV at −2.", "At a charge of +1 the defect can capture a hole from the valence-band top, which frees 1.89 eV. The atoms then move, by 0.7 amu^½ Å in mass-weighted distance, and give 0.33 eV to phonons, so the emission peaks at 1.56 eV. Of that relaxation, 0.09 eV is the correction for the cell's size, mostly for the ions' polarisation beyond it. The motion and its forces are only those within the cell. By the forces that set off that motion, the phonons' mean energy is 92 meV, and so the Huang–Rhys factor is 3.6. That makes the band 0.41 eV wide at half its height in the cold, and 0.42 eV at 300 K. The two states' parabolas cross 1.8 eV up, which is the classical barrier to capture without light. Any error in HSE06's gap passes into these energies. Stiff modes rule the phonons' mean energy, so the Huang–Rhys factor is a lower bound. This isn't the light of a transition within Ti's own d or f shells, which wasn't calculated. In our one test, HSE06 put the emission of C in GaN 0.6 eV too low.", "Where Ti has a partly filled d or f shell, its levels are less sure, since its starting structures and spins come from semilocal functionals, and a hybrid too can misplace such a shell. That near the valence-band top, and at so high a charge, (+4/+3) may not lie in the gap at all, given the error of the correction for the cell's size.", "HSE06 often makes so wide a gap too narrow, by a few tenths of an eV or, in the widest, by over 2 eV, so levels may lie further from one edge or both than is given, and one just inside the true gap may be missed.", "The functionals r²SCAN, HSE06 and DD-RSH-CAM agree that this defect can turn positive (a donor level), and that it is stable at a charge of +4, +3, +2, +1 and 0. A level counts here however deep it is, and needn't dope the crystal. Of the levels that can be compared, (+4/+3) differs most: r²SCAN, HSE06 and DD-RSH-CAM put it 14%, 7% and 10% of the way up their gaps, and differ by 7% of the gap. These results aren't independent: each hybrid starts from r²SCAN's structures and spins and tries no other charge, and r²SCAN takes HSE06's band edges.", "Across a series of dopants between the atoms in this crystal, r²SCAN, HSE06 and DD-RSH-CAM mostly agree on the trend of the levels that all three give as values. Among 19 dopants, 210 pairs of those levels have the same charges and lie at least 5% of the gap apart in some functional, and all three put 181 of these pairs in the same order. That leaves out any level that one of them doesn't settle, on which they may agree less. On whether a dopant can turn positive, negative, both or neither anywhere in the gap, they agree for 19 of the 19 whose stable charges all three give."]}, "run_times": {"this_property": ["Our DFT code, r²SCAN single point (8 atoms, 192 k-points): 10 s on 4 vCPUs (Intel Xeon).", "Our DFT code, HSE06 single point with band energies (8 atoms, 192 k-points, bands at 2 k-points): 10 s on 16 vCPUs (Intel Xeon).", "Our DFT code, r²SCAN single point with band energies (8 atoms, 300 k-points, bands at 4 k-points): 7 s on 4 vCPUs (Intel Xeon).", "Our DFT code, r²SCAN DFPT Γ-point phonons, permittivity and Born charges with their ground state (8 atoms, 192 k-points, further k-points of its own for the field's response): 13 s on 16 vCPUs (Intel Xeon).", "pydefect, finite-size charge corrections, 45 runs: 1 to 3 s each on 4 vCPUs (AMD EPYC), summing to 1.8 min.", "Its runs, timed or not, include those on the perfect crystal, and the semilocal search for the defect's structures."]}}